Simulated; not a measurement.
{"formula": "ScHfN", "space_group": "P3m1", "property": "orbital make-up of the electronic states", "method": {"name": "r²SCAN, with Löwdin's projections of the states", "program": "our DFT code", "known_error": "In our tests on 61 crystals, our DFT code and VASP agreed within 0.05 eV on a centre and 1 point on a share nine times in ten, but another choice of orbitals often changes a share by 10 to 60% of itself, and typically moves a centre by 0.1 eV, or by 0.3 for an early metal's d and 0.7 for a metal's p."}, "notes": ["Our DFT code projects the states on free atoms' orbitals, made orthogonal by Löwdin's method, and our own script averages over energy, so counts and shares are approximate.", "A shell's centre is the mean energy of the middle 80% of its filled states, over all its element's atoms, and its marks are the means around their 10% and 90% points. Its count includes its share of the bonds, so a formally empty shell has one too.", "What a shell has below the lowest energy that is counted, as in the 2s bands of N, O and F, is left out, so its count can be short.", "Energies are from the Fermi level, and states are counted down to −12 eV. A shell may have gaps between its marks, so its centre is a mean and needn't be a level. Weight in a distant band can pull a mark far out, and the centre too.", "Densities of states are of both spins, and are converged to about 5%, except beside narrow peaks and in dips. Those at the Fermi level are averaged over about 0.1 eV, so beside a steep edge they take in its tail.", "The rest of the states lies in shells that aren't named, such as most elements' outer s, or in no orbital, as between the atoms. Most metals' empty p shells aren't projected on, so their neighbours' counts and shares take in part of that weight.", "The d shell of Sc is wide enough to take in part of the neighbours' states, so its weight in the filled states and at the Fermi level can be too high.", "These states are calculated without spin–orbit coupling, which would split Hf 5d.", "The remaining notes are on the crystal's structure and ground state.", "r²SCAN can give a metal moments that are too large, or that the real one lacks, and can choose the wrong order."], "caution": "The crystal's structure or ground state is in some doubt; see the notes after the results.", "structure": {"cell": {"a": 3.215, "c": 5.27}, "sites": [["Sc", "1a", 0, 0, 0], ["Hf", "1b", "1/3", "2/3", 0.471], ["N", "1c", "2/3", "1/3", 0.235]], "relaxed_in": "r²SCAN", "starting_structure": "a calculated one from the Alexandria database"}, "values": {"filled_shells": {"Sc 3d": {"electrons_per_atom": 1.7, "centre_eV": -2.04, "lower_mark_eV": -5.3, "upper_mark_eV": -0.3}, "Hf 5d": {"electrons_per_atom": 2.7, "centre_eV": -2.17, "lower_mark_eV": -5.5, "upper_mark_eV": -0.3}, "N 2p": {"electrons_per_atom": 4.1, "centre_eV": -4.8, "lower_mark_eV": -5.9, "upper_mark_eV": -3.5}}, "states_at_the_fermi_level_per_eV_per_atom": 0.46, "mean_states_per_eV_per_atom_in_ranges_from_the_fermi_level": {"−1.5 to 0 eV": 0.66, "−0.3 to 0 eV": 0.58, "0 to 0.3 eV": 0.41, "0 to 1.5 eV": 0.45}, "shares_at_the_fermi_level_percent": {"Hf 5d": 51, "Sc 3d": 34, "N 2p": 6, "the rest": 10}, "states_at_the_fermi_level_per_eV_per_atom_of_its_element": {"Sc 3d": 0.47, "Hf 5d": 0.7, "N 2p": 0.083}}, "ground_state": {"method": "r²SCAN", "program": "our DFT code", "energy_above_hull_meV_per_atom": 109, "magnetic_order": "ferromagnetic", "kind_of_order_is_decided_in_this_method": false}, "notes_on_the_results": {"notes": ["Within 1.5 eV of the Fermi level the density of states, per eV and atom and averaged over about 0.1 eV, is highest (1.08) at −0.65 eV. It stays above half of that from −1.03 to −0.08 eV. Within 1.5 eV of the Fermi level it is lowest (0.25) at +1.30 eV.", "The remaining notes are on the crystal's structure and ground state.", "The magnetic order is undecided, since a rougher run with opposed spins, which are slight within the atomic spheres, ended near or below parallel spins and wasn't followed up."]}, "run_times": {"this_property": ["Our DFT code, r²SCAN single point with density of states (3 atoms, 1,183 k-points, 6,877-point k-mesh for the density of states, spin-polarised): 70 s on 4 vCPUs (AMD EPYC)."]}}